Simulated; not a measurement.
{"formula": "MgMnGaO4", "space_group": "P4_122", "property": "refractive index and optical absorption", "method": {"name": "r²SCAN+U by independent particles, moved to HSE06's gap, without excitons, local fields, phonons or spin–orbit coupling", "program": "dft", "known_error": "We have no test on magnets, and in our tests on 54 other crystals with direct gaps over 1.2 eV, it missed the refractive index measured below the gap by 3% on average."}, "notes": ["In a magnet one shift for all transitions is crude, and those within an ion's own shell, which colour many such crystals, are missing. Its magnetic order, with its orbitals, has less symmetry than the given structure, and so adds to any difference between polarisations. Domains, or warmth, would average that part out.", "The onsets share the error of HSE06's gap. In our tests on 44 magnetic insulators of 3d metals, HSE06 missed the measured gap, mostly an edge of absorption, by 0.7 eV on average, and was usually too wide.", "The remaining notes are on the crystal's structure and ground state.", "In our tests on oxides, the gap in r²SCAN with a U missed measured ones by 0.5 eV on average, and was about as often too wide as too narrow.", "r²SCAN+U can choose the wrong magnetic order, or give one to a crystal that really has none."], "caution": "Some of these results are doubtful; see the notes after them.", "structure": {"cell": {"a": 5.77, "c": 8.703}, "sites": [["Mg", "4a", 0, 0.2451, 0], ["Mn", "4b", 0.5, 0.2436, 0], ["Ga", "4c", 0.2568, 0.2568, 0.375], ["O", "8d", 0.0077, 0.2583, 0.752], ["O", "8d", 0.2587, 0.4802, 0.0008]], "relaxed_in": "r²SCAN+U (U = 1.7 eV on Mn)", "starting_structure": "a calculated one from the Open Quantum Materials Database"}, "values": {"refractive_index_at_long_wavelengths": 1.94, "electronic_permittivity": 3.75, "refractive_index_at_589_nm": 1.98, "refractive_index_at_589_nm_by_polarisation": {"across c": 2.04, "along c": 1.86}, "birefringence_at_long_wavelengths": 0.158, "birefringence_at_589_nm": 0.18, "abbe_number": 26, "onset_of_direct_absorption_at_1_per_μm_eV": 3.17, "onset_above_band_gap_eV": 0.2, "onset_of_direct_absorption_at_10_per_μm_eV": 4.72, "direct_absorption_at_589_nm_per_μm": 0, "efficiency_of_an_ideal_solar_cell_0.5_μm_thick_by_direct_absorption_percent": 1.9}, "ground_state": {"method": "r²SCAN+U", "program": "dft", "energy_above_hull_meV_per_atom": 10, "magnetic_order": "antiferromagnetic"}, "notes_on_the_results": {"notes": ["Every transition is moved up by 1.50 eV, which makes the least direct gap 3.04 eV, as in HSE06. The band gap in HSE06 is 2.97 eV, and without phonons nothing is absorbed between the two.", "The transition across r²SCAN+U's least direct gap is forbidden or nearly so: its Kane energy 2|p|²/m is under 0.01 eV. The first transition at that point whose mean Kane energy is 1 eV or more lies 2.77 eV higher.", "Some polarisation reaches 1 per μm at 3.15 eV, but from 3.60 to 4.47 eV none does, and only at 4.59 eV do they all. By axis, it is first reached at 3.19 eV across c and 3.15 eV along c. In between, the strongest absorption falls back to 0.00 per μm, at 3.80 eV.", "Up to 10 eV, the mean ε₂, smoothed by 0.1 eV, has peaks of 0.24 at 3.3 eV, 2.6 at 5.2 eV, 3.8 at 7.7 eV and 2.8 at 9.4 eV.", "Sunlight (AM1.5G) offers 2.0 mA/cm² above the band gap of 2.97 eV, of which a film 500 nm thick on a mirror, with no reflection at its front, absorbs 0.8 by direct transitions. With only the radiative loss of a perfect absorber with that gap, a film's efficiency would be 1.9%.", "The order of its spins splits polarisations that the given structure makes alike, so the spread of the onsets is unsure, and the birefringence may owe something to that order.", "A weaker band lies below the main absorption, and the onset at 1 per μm may be either's.", "The remaining notes are on the crystal's structure and ground state.", "In rougher runs, whose k-points may differ, another magnetic order lies only 1.9 meV per Mn above the one that is given, and has a gap in r²SCAN+U that is about 0.5 eV narrower."]}, "run_times": {"this_property": ["HSE06 single point with band energies (56 atoms, 8 k-points, bands at 5 k-points, spin-polarised): 74 s on 32 vCPUs (AMD EPYC).", "r²SCAN+U single point with independent-particle optics (56 atoms, 96 k-points, 48-point k-mesh for the optics, 426 bands, k·p interpolation between the k-points, spin-polarised): 4.7 min on 16 vCPUs (AMD EPYC).", "r²SCAN+U single point with independent-particle optics (56 atoms, 96 k-points, 1 k-point for the optics, 113 empty bands, spin-polarised): 3.1 min on 16 vCPUs (AMD EPYC).", "Together these used 2.7 vCPU-hours."]}}